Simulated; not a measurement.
{"formula": "Mg2ZrZn", "space_group": "P4mm", "property": "orbital make-up of the electronic states", "method": {"name": "r²SCAN, with Löwdin's projections of the states", "program": "our DFT code", "known_error": "In our tests on 61 crystals, our DFT code and VASP agreed within 0.05 eV on a centre and 1 point on a share nine times in ten, but another choice of orbitals often changes a share by 10 to 60% of itself, and typically moves a centre by 0.1 eV, or by 0.3 for an early metal's d and 0.7 for a metal's p."}, "notes": ["Our DFT code projects the states on free atoms' orbitals, made orthogonal by Löwdin's method, and our own script averages over energy, so counts and shares are approximate.", "A shell's centre is the mean energy of the middle 80% of its filled states, over all its element's atoms, and its marks are the means around their 10% and 90% points. Its count includes its share of the bonds, so a formally empty shell has one too.", "In our tests against measurement (in arXiv:1505.05245 and arXiv:2007.11150), r²SCAN put the d states of Zn and Cd 1.6 to 3.2 eV too high.", "Energies are from the Fermi level, and states are counted down to −17 eV. A shell may have gaps between its marks, so its centre is a mean and needn't be a level. Weight in a distant band can pull a mark far out, and the centre too.", "Densities of states are of both spins, and are converged to about 5%, except beside narrow peaks and in dips. Those at the Fermi level are averaged over about 0.1 eV, so beside a steep edge they take in its tail.", "The rest of the states lies in shells that aren't named, such as most elements' outer s, or in no orbital, as between the atoms. Most metals' empty p shells aren't projected on, so their neighbours' counts and shares take in part of that weight."], "structure": {"cell": {"a": 3.128, "c": 8.218}, "sites": [["Mg", "1a", 0, 0, 0], ["Mg", "1b", 0.5, 0.5, 0.2789], ["Zr", "1a", 0, 0, 0.5652], ["Zn", "1b", 0.5, 0.5, 0.7873]], "relaxed_in": "r²SCAN", "starting_structure": "a calculated one from the Alexandria database"}, "values": {"filled_shells": {"Zr 4d": {"electrons_per_atom": 3.6, "centre_eV": -1.33, "lower_mark_eV": -3.7, "upper_mark_eV": -0.2}, "Zn 3d": {"electrons_per_atom": 10.0, "centre_eV": -7.4, "lower_mark_eV": -7.6, "upper_mark_eV": -7.2}}, "states_at_the_fermi_level_per_eV_per_atom": 0.49, "mean_states_per_eV_per_atom_in_ranges_from_the_fermi_level": {"−1.5 to 0 eV": 0.64, "−0.3 to 0 eV": 0.62, "0 to 0.3 eV": 0.42, "0 to 1.5 eV": 0.44}, "shares_at_the_fermi_level_percent": {"Zr 4d": 63, "Zn 3d": 1, "the rest": 36}, "states_at_the_fermi_level_per_eV_per_atom_of_its_element": {"Zr 4d": 1.24, "Zn 3d": 0.014}}, "ground_state": {"method": "r²SCAN", "program": "our DFT code", "energy_above_hull_meV_per_atom": 43, "magnetic_order": "none"}, "notes_on_the_results": {"notes": ["Within 1.5 eV of the Fermi level the density of states, per eV and atom and averaged over about 0.1 eV, is highest (0.78) at −0.35 eV. It stays above half of that from −2.58 to +0.23 eV, which reaches beyond those 1.5 eV. Within 1.5 eV of the Fermi level it is lowest (0.26) at +0.45 eV."]}, "run_times": {"this_property": ["Our DFT code, r²SCAN single point with density of states (4 atoms, 605 k-points, 3,528-point k-mesh for the density of states): 26 s on 4 vCPUs (AMD EPYC)."]}}